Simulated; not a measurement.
{"material": "amorphous Sr₀.₈Mg₀.₂O₁ on GaN", "family": "amorphous insulators on GaN and silicon carbide", "design": {"channel": "GaN", "host": "Sr", "guest": "Mg", "share": 0.2, "nitrogen": 0}, "what": "one cell of amorphous Sr₀.₈Mg₀.₂O₁", "formula": "Mg11Sr44O55", "method": "Quenched from the melt with the learned potential PET-MAD, which also gave the vibrations, and relaxed with its cell in r²SCAN (our DFT code). The gap with vibrations is from one snapshot, so its difference from the gap at rest is noisy. A gap is at Γ. It passes over one filled level for every 20 anions, and up to as many empty ones that are spread over fewer than ten atoms. Our DFT code is version 0.2.0, and VASP is version 6.6.1, in our patched build r10. PET-MAD gives forces in two ways, as the gradient of its energy and by a quicker direct prediction, which needn't agree with it. This cell was quenched with the gradient, and the glasses in the method's own check against measurements with the direct forces. The optical permittivity is from r²SCAN in VASP.", "check_against_measurements": {"summary": "Barriers for holes were compared with 18 photoemission values from three groups, mostly of simple oxides on GaN. A change of insulator within one group's values was 0.63 eV off, against 1.03 eV for predicting no change, but among the metal oxides alone it was hardly better than predicting no change. Barriers for electrons failed the same check (1.6 eV off, no better than no change), and oxynitrides, the interface's own dipole and the other properties are unchecked.", "properties": {"barrier for holes": {"bar": "missed, with an error in a change of 0.63 eV, where 0.5 was allowed and predicting no change gives 1.03", "least_change_taken_as_resolved": "0.65 eV"}}, "failed": {"barrier for electrons": "an error in a change of 1.63 eV, against a bar of 0.50 and 1.60 for predicting no change"}}, "known_limit": "Against 12 measured cases on GaN and SiC, ten of this method's conduction edges were within about 0.8 eV, as often high as low. MgO's was about 3 eV too low, and that of an oxide of Al and Ti 1.5 eV too high. So a change in the barrier for electrons between insulators was no better than predicting none.", "caveats": ["By our own rule, a cell is partly crystallised if its cations' strongest Bragg peak is over half a perfect crystal's. Glassy ones have 0.15 to 0.4 of it, and some lie between.", "The hybrid's gaps of these glasses can miss those of real films by about 2 eV either way. Silica's is 9.9 eV against a measured 8.9 (Afanas'ev and Stesmans, 2000), and MgO's barriers on GaN are 2.3 eV for holes and 0.1 for electrons, against a measured 1.2 and 2.8 (Supardan and colleagues, 2019)."], "quench_ps": 14.1, "partly_crystallised": false, "density_g_cm3": 4.274, "optical_permittivity_zz": 3.327, "gap_ev": {"r2scan": 3.053, "hse06": 3.951, "dielectric_dependent_pbe0": 5.103, "dielectric_dependent_pbe0_with_vibrations": 4.923}, "cations": {"Mg": {"anions_around": 4.0, "median_bond_angstrom": 1.977}, "Sr": {"anions_around": 5.364, "median_bond_angstrom": 2.529}}, "largest_force_left_ev_angstrom": 0.053, "structure_from_learned_potential": {"lattice_angstrom": [[12.473, 0.0, 0.0], [0.0, 12.473, 0.0], [0.0, 0.0, 12.473]], "sites_fractional": [["O", 0.7989, 0.7234, 0.3385], ["Sr", 0.5699, 0.3701, 0.2406], ["O", 0.5997, 0.9089, 0.2331], ["O", 0.8735, 0.6102, 0.1184], ["O", 0.6141, 0.2702, 0.8545], ["Sr", 0.0682, 0.3555, 0.1354], ["Sr", 0.2406, 0.1427, 0.3987], ["Sr", 0.3336, 0.9738, 0.6897], ["Sr", 0.7309, 0.9552, 0.6555], ["O", 0.2603, 0.9985, 0.5249], ["Sr", 0.0214, 0.6266, 0.9679], ["O", 0.7297, 0.8158, 0.0537], ["O", 0.5734, 0.2649, 0.6077], ["O", 0.5115, 0.5013, 0.5667], ["O", 0.8733, 0.1558, 0.9524], ["Sr", 0.8934, 0.7654, 0.51], ["Mg", 0.5789, 0.3325, 0.0006], ["O", 0.2846, 0.7491, 0.3719], ["Sr", 0.6682, 0.6855, 0.1882], ["O", 0.4498, 0.682, 0.8327], ["Mg", 0.3071, 0.7383, 0.7975], ["Mg", 0.2894, 0.9866, 0.9269], ["Sr", 0.9445, 0.3749, 0.5623], ["O", 0.3469, 0.7696, 0.6336], ["O", 0.7164, 0.7397, 0.6034], ["O", 0.9175, 0.9259, 0.7326], ["Sr", 0.0281, 0.0523, 0.1816], ["Sr", 0.8103, 0.0857, 0.3564], ["O", 0.5083, 0.6893, 0.0728], ["O", 0.8484, 0.9969, 0.1894], ["Sr", 0.5032, 0.134, 0.4886], ["Mg", 0.5518, 0.6154, 0.9327], ["O", 0.9498, 0.658, 0.7827], ["O", 0.6944, 0.3627, 0.0948], ["O", 0.1603, 0.0508, 0.0082], ["Sr", 0.7019, 0.0903, 0.8832], ["O", 0.9527, 0.2301, 0.2242], ["Mg", 0.6911, 0.2524, 0.7092], ["O", 0.991, 0.8261, 0.9684], ["Sr", 0.4067, 0.5817, 0.3903], ["Mg", 0.3284, 0.3333, 0.1371], ["O", 0.6416, 0.899, 0.8215], ["O", 0.3556, 0.2689, 0.4912], ["Sr", 0.5459, 0.8679, 0.9829], ["Sr", 0.1995, 0.2636, 0.647], ["Sr", 0.0757, 0.5775, 0.6327], ["Mg", 0.0027, 0.2224, 0.3741], ["Mg", 0.1832, 0.1737, 0.9063], ["O", 0.0692, 0.3964, 0.7054], ["Sr", 0.8797, 0.5367, 0.3085], ["O", 0.0903, 0.765, 0.549], ["Sr", 0.8021, 0.4862, 0.9982], ["O", 0.5404, 0.952, 0.5651], ["Sr", 0.4096, 0.2696, 0.8729], ["Sr", 0.9037, 0.8017, 0.1605], ["O", 0.2413, 0.8722, 0.8372], ["O", 0.7916, 0.1379, 0.7073], ["Sr", 0.9295, 0.2889, 0.8234], ["Sr", 0.7976, 0.1977, 0.1149], ["O", 0.0855, 0.8471, 0.2213], ["Sr", 0.5491, 0.7804, 0.6927], ["Sr", 0.0656, 0.8076, 0.7512], ["Sr", 0.9866, 0.019, 0.8912], ["Sr", 0.1275, 0.9014, 0.4056], ["Mg", 0.2383, 0.7173, 0.5236], ["Sr", 0.6622, 0.6044, 0.4705], ["O", 0.1919, 0.6481, 0.0709], ["O", 0.6924, 0.4697, 0.3427], ["O", 0.2268, 0.2546, 0.2286], ["O", 0.9908, 0.4266, 0.9595], ["Sr", 0.5891, 0.4486, 0.7641], ["O", 0.3748, 0.0197, 0.2994], ["Mg", 0.7154, 0.947, 0.1322], ["Sr", 0.1641, 0.4417, 0.8616], ["O", 0.242, 0.3061, 0.989], ["O", 0.8962, 0.5583, 0.5212], ["Sr", 0.3636, 0.5665, 0.0541], ["O", 0.6465, 0.0624, 0.0584], ["O", 0.6918, 0.5959, 0.8634], ["O", 0.6281, 0.1949, 0.3453], ["Sr", 0.4015, 0.8844, 0.4525], ["Sr", 0.6687, 0.8577, 0.4057], ["O", 0.0699, 0.4834, 0.2826], ["O", 0.4609, 0.2562, 0.0943], ["Sr", 0.303, 0.1025, 0.1326], ["O", 0.3162, 0.1096, 0.838], ["Sr", 0.3568, 0.5579, 0.6761], ["O", 0.0799, 0.1675, 0.7884], ["O", 0.3668, 0.9321, 0.0511], ["O", 0.103, 0.282, 0.4792], ["O", 0.2013, 0.6221, 0.787], ["O", 0.7709, 0.3875, 0.6876], ["Sr", 0.807, 0.7865, 0.878], ["Sr", 0.1685, 0.8379, 0.0453], ["Sr", 0.1483, 0.6559, 0.2563], ["Sr", 0.5368, 0.0941, 0.2075], ["O", 0.8726, 0.2287, 0.4658], ["Mg", 0.4446, 0.3525, 0.586], ["O", 0.0488, 0.0712, 0.3733], ["Sr", 0.9457, 0.0781, 0.5997], ["O", 0.827, 0.9543, 0.4882], ["O", 0.2473, 0.5595, 0.5141], ["Sr", 0.4227, 0.8278, 0.2134], ["Sr", 0.2158, 0.4016, 0.3817], ["Sr", 0.8045, 0.5826, 0.6987], ["O", 0.3552, 0.3711, 0.7201], ["O", 0.5007, 0.4617, 0.9451], ["Sr", 0.7059, 0.3272, 0.4747], ["O", 0.3717, 0.4645, 0.2242], ["O", 0.5353, 0.7171, 0.3665]]}, "structure_after_r2scan": {"lattice_angstrom": [[12.483, 0.134, 0.203], [0.134, 12.69, 0.07], [0.203, 0.07, 12.273]], "sites_fractional": [["O", 0.8002, 0.7231, 0.3365], ["Sr", 0.5697, 0.3719, 0.2416], ["O", 0.5941, 0.9151, 0.2398], ["O", 0.8666, 0.6135, 0.1135], ["O", 0.6132, 0.2696, 0.8539], ["Sr", 0.0706, 0.3515, 0.1348], ["Sr", 0.2421, 0.1415, 0.4007], ["Sr", 0.3361, 0.9716, 0.6894], ["Sr", 0.7305, 0.9533, 0.6563], ["O", 0.2593, 0.9969, 0.5272], ["Sr", 0.022, 0.625, 0.9701], ["O", 0.7302, 0.8214, 0.0585], ["O", 0.5732, 0.2695, 0.6101], ["O", 0.5102, 0.4972, 0.5594], ["O", 0.8703, 0.1547, 0.9469], ["Sr", 0.8945, 0.7638, 0.5061], ["Mg", 0.577, 0.3323, 0.9996], ["O", 0.2893, 0.7537, 0.3677], ["Sr", 0.6693, 0.6852, 0.1878], ["O", 0.4456, 0.6737, 0.8283], ["Mg", 0.3043, 0.7367, 0.7956], ["Mg", 0.2861, 0.9837, 0.927], ["Sr", 0.9458, 0.377, 0.5591], ["O", 0.3468, 0.7683, 0.6297], ["O", 0.7165, 0.7388, 0.6024], ["O", 0.9161, 0.9271, 0.7375], ["Sr", 0.0273, 0.0466, 0.1847], ["Sr", 0.8114, 0.0894, 0.36], ["O", 0.5088, 0.6901, 0.0735], ["O", 0.8467, 0.9967, 0.1927], ["Sr", 0.5096, 0.1359, 0.4982], ["Mg", 0.5493, 0.6144, 0.9317], ["O", 0.9473, 0.6599, 0.7826], ["O", 0.6936, 0.36, 0.0912], ["O", 0.1574, 0.0506, 0.0109], ["Sr", 0.7024, 0.0905, 0.8827], ["O", 0.9548, 0.225, 0.222], ["Mg", 0.6931, 0.2534, 0.7079], ["O", 0.9942, 0.8241, 0.9684], ["Sr", 0.4117, 0.5845, 0.3862], ["Mg", 0.3307, 0.3336, 0.1355], ["O", 0.6406, 0.8954, 0.8231], ["O", 0.3579, 0.2652, 0.4939], ["Sr", 0.5493, 0.8704, 0.9898], ["Sr", 0.1986, 0.2628, 0.6454], ["Sr", 0.0752, 0.5783, 0.6309], ["Mg", 0.0053, 0.2209, 0.373], ["Mg", 0.1833, 0.1721, 0.9075], ["O", 0.0688, 0.3985, 0.7033], ["Sr", 0.8804, 0.5388, 0.3045], ["O", 0.0907, 0.7635, 0.5469], ["Sr", 0.8007, 0.4867, 0.9969], ["O", 0.5365, 0.9521, 0.57], ["Sr", 0.4108, 0.2644, 0.8696], ["Sr", 0.9024, 0.8022, 0.1626], ["O", 0.2395, 0.8707, 0.8378], ["O", 0.7834, 0.1321, 0.6986], ["Sr", 0.9335, 0.2925, 0.8261], ["Sr", 0.7971, 0.1967, 0.1154], ["O", 0.0812, 0.8424, 0.2272], ["Sr", 0.5493, 0.7812, 0.6954], ["Sr", 0.0654, 0.8058, 0.7525], ["Sr", 0.9896, 0.0197, 0.8915], ["Sr", 0.1322, 0.9028, 0.407], ["Mg", 0.2406, 0.7183, 0.5214], ["Sr", 0.6636, 0.6056, 0.4706], ["O", 0.1883, 0.6485, 0.0759], ["O", 0.6921, 0.4744, 0.3368], ["O", 0.2295, 0.2569, 0.2306], ["O", 0.992, 0.426, 0.9603], ["Sr", 0.5878, 0.4477, 0.763], ["O", 0.3671, 0.0188, 0.2947], ["Mg", 0.714, 0.9504, 0.1377], ["Sr", 0.1692, 0.4395, 0.857], ["O", 0.2408, 0.301, 0.9874], ["O", 0.8993, 0.5601, 0.5181], ["Sr", 0.3628, 0.5702, 0.0565], ["O", 0.6477, 0.066, 0.0629], ["O", 0.6901, 0.5928, 0.8629], ["O", 0.6294, 0.1986, 0.3463], ["Sr", 0.4052, 0.8834, 0.4531], ["Sr", 0.671, 0.857, 0.4065], ["O", 0.0698, 0.4825, 0.2804], ["O", 0.4617, 0.2547, 0.0932], ["Sr", 0.3038, 0.1055, 0.1273], ["O", 0.3183, 0.1065, 0.8387], ["Sr", 0.3572, 0.5591, 0.6733], ["O", 0.0819, 0.1695, 0.7898], ["O", 0.3647, 0.9309, 0.0498], ["O", 0.1041, 0.2804, 0.4766], ["O", 0.1981, 0.6237, 0.7863], ["O", 0.7718, 0.3874, 0.6853], ["Sr", 0.811, 0.7894, 0.8791], ["Sr", 0.1684, 0.8341, 0.0473], ["Sr", 0.1479, 0.6551, 0.2666], ["Sr", 0.5331, 0.0991, 0.2127], ["O", 0.8728, 0.2323, 0.466], ["Mg", 0.4424, 0.3531, 0.5853], ["O", 0.0493, 0.0708, 0.3784], ["Sr", 0.9447, 0.0765, 0.5966], ["O", 0.8279, 0.9516, 0.4862], ["O", 0.2495, 0.563, 0.5084], ["Sr", 0.4195, 0.8337, 0.2145], ["Sr", 0.2189, 0.4004, 0.3781], ["Sr", 0.8057, 0.583, 0.6996], ["O", 0.3489, 0.374, 0.7221], ["O", 0.4986, 0.462, 0.9476], ["Sr", 0.7054, 0.3312, 0.4722], ["O", 0.3715, 0.462, 0.2245], ["O", 0.5393, 0.7192, 0.3714]]}, "run_times": ["r²SCAN and HSE06 on the channel's crystal in our DFT code (4 atoms): 11 s on 16 vCPUs (Intel Xeon).", "melt and quench of the insulator on the channel with PET-MAD, 10 runs (287 atoms): 663 to 1,899 s each on 16 vCPUs (AMD EPYC, Intel Xeon).", "r²SCAN relaxation of the stack in our DFT code, 10 runs (377 atoms): 468 to 1,275 s each on 16 vCPUs (AMD EPYC, Intel Xeon).", "melt, quench and vibrations of the glass with PET-MAD, on its energy's gradient, 6 runs (110 atoms): 3,801 to 3,908 s each on 4 vCPUs (AMD EPYC).", "r²SCAN relaxation of the glass in our DFT code, 6 runs (110 atoms): 100 to 618 s each on 16 vCPUs (AMD EPYC, Intel Xeon).", "levels of the glass in our DFT code, once with HSE06 and twice with dielectric-dependent PBE0, 6 runs (110 atoms): 324 to 875 s each on 16 vCPUs (AMD EPYC, Intel Xeon)."]}